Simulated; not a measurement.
{"formula": "Au6GeBi2", "space_group": "P-3m1", "property": "band gap", "method": {"name": "HSE06, without phonons or spin–orbit coupling, but for the values that name the coupling", "program": "dft", "known_error": "In our tests HSE06 closed several narrow gaps, of up to 0.3 eV, and an optical one of 0.75 eV. A zero can also be false where the real crystal has a lower symmetry."}, "values": {"band_gap_eV": 0.0, "band_gap_with_spin_orbit_eV": 0.0}, "structure": {"cell": {"a": 6.136, "c": 5.727}, "sites": [["Au", "6i", 0.1788, 0.8212, 0.3118], ["Ge", "1a", 0, 0, 0], ["Bi", "2d", "1/3", "2/3", 0.8214]], "relaxed_in": "r²SCAN", "starting_structure": "a calculated one from the Alexandria database"}, "ground_state": {"method": "r²SCAN", "program": "dft", "energy_above_hull_meV_per_atom": 102, "band_gap_eV": 0.0, "band_gap_with_spin_orbit_eV": 0.0, "magnetic_order": "none"}, "notes_on_the_results": {"notes": ["When HSE06 is made self-consistent with spin–orbit coupling, there is still no gap.", "The remaining notes are on the crystal's structure and ground state.", "Spin–orbit coupling takes the ground state's density of states at the Fermi level from 0.34 to 0.41 per eV per atom."]}, "run_times": {"this_property": ["HSE06 single point with band energies (9 atoms, 5×5×5 k-mesh, bands at 8 k-points): 36 s on 16 vCPUs (AMD EPYC).", "r²SCAN+SOC single point with band energies (9 atoms, 180 k-points, with a search for the band edges over many further k-points): 15 s on 16 vCPUs (AMD EPYC).", "HSE06+SOC single point with band energies (9 atoms, 5×5×5 k-mesh, bands at 4 k-points): 7.3 min on 32 vCPUs (Intel Xeon).", "Together these used 4.1 vCPU-hours."]}}